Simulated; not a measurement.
{"title": "A matched pair for the selective deposition of Ru: Ru(EtCp)₂, with SiMe₃(NMe₂) as the inhibitor, on H-covered Ru and on SiOCH", "precursor": "Ru(EtCp)₂ [bis(ethylcyclopentadienyl)ruthenium]", "inhibitor": "SiMe₃(NMe₂) [(dimethylamino)trimethylsilane]", "co-reactant": "H₂ [hydrogen]", "series": ["Selective deposition: Ru(EtCp)₂ [bis(ethylcyclopentadienyl)ruthenium], after SiMe₃(NMe₂) [(dimethylamino)trimethylsilane], on two surfaces. The first is each member in turn, and the second is methylated amorphous SiO₂ (a model of SiOCH), with 2.8 Si–CH₃ and 1.4 OH per nm²"], "method": "Plane-wave PAW DFT, on periodic slabs. Learned potentials quenched any glass and proposed the poses and paths, and r²SCAN+rVV10 refined the lowest, so it gives the structures, bond lengths and charges. The other functionals' energies are single points on those structures, with hybrids only where the slab has a gap. A lower pose or path may exist, and only a few sorts of first reaction were searched. On a layer those were up to three sorts at what is left of the surface, and one attack on the inhibitor.", "known_errors": "Such calculations failed our test of whether they predict a measured selectivity. A kinetic rule, which we fixed beforehand, turned their energies into a call of growth on one surface, on the other, or with no selectivity. It was right for 22 of 50 published cases (44%), where always saying “no selectivity” is right for 25. Of the 25 selective cases it got 6 and had 3 backwards, and it called 9 of the other 25 selective. Where all the functionals agreed it was right for 19 of 38. On 24 further cases it got 11, as does that same guess. This tests the slabs, the energies and that rule together, and says nothing of any one energy's accuracy. The simpler comparisons of rates that are given here weren't tested themselves, and neither they nor the methods' agreement should be read as a forecast of whether or where a film grows. Each surface is one small, ideal patch, which is taken to stay as it is. A rate is that of the most reactive site that was found, however scarce, so a face with few such sites can seem as reactive as one with many. Steps, grain boundaries, dirt, later reactions, the precursor's decomposition in the gas and the growth of nuclei are left out, so a ratio of first steps' rates isn't a film's selectivity. This method's transition states missed our check against measurements: r²SCAN+rVV10 put 18 of 19, mostly of small molecules on silicon and metals, lower against the gas than experiments do, and was off by 0.38 eV on average (76% of their mean size, or 3.7 decades in a rate at 250 °C), and rev-vdW-DF2 by 0.30 eV (59%). A second check judged r²SCAN+rVV10's mean errors by pass marks that we fixed beforehand. Its measurements are mostly of small molecules, and its desorptions mostly of weakly bound ones, near 200 K. The 55 free-energy barriers to desorption from metals were 22% off, mostly too high, which passes, but is no better than guessing one value for all (rev-vdW-DF2 was 30% off, mostly too low, and misses). Without Au and Ag r²SCAN+rVV10's error is 32%, which would miss. The 31 on bare oxides and graphite were 18% off, which passes (rev-vdW-DF2 was 29% off, and misses). The 20 prefactors of desorption were 1.5 decades off, mostly too high, which only just passes, but is no better than guessing one value for all. The 16 free-energy barriers to a first reaction on metals were 26% off, mostly too low, which misses (rev-vdW-DF2 was 26% off, mostly too low, and misses). The 14 free-energy barriers to a layer's decomposition on metals were 51% off, mostly too high, which misses, and is no better than guessing one value for all (rev-vdW-DF2 was 50% off, and misses). The worst was four times too high, in a perfect layer that left its fragments no free site, and 3 more layers gave no value. The 10 chances that a precursor reacts at a collision were 4.2 decades off, too high in 8, which misses, and is no better than guessing one value for all (rev-vdW-DF2 was 4.0 decades off, too high in 8, and misses). About half of those references are our estimates from the dose that saturates a face, whereas the calculation is for its best site. The 12 chances that H₂ or CH₄ reacts at a collision with a metal were 1.6 decades off, too high in 12, which passes (rev-vdW-DF2 was 1.0 decades off, too high in 10, and passes). The 43 full layers' densities were 27% off, which misses. On metals the outcome was right for 42 of 43 molecules that react on heating, and 18 of 27 that leave whole, which misses. Another 5 of its slowest cases hadn't ended. No rate was checked for a precursor of Mo, Ru or Hf, on a native oxide, or for any precursor on a layer. The SiOCH slab may not be in its lowest form. ", "definitions": "Energies are electronic ones, in eV, with no zero-point term. A binding energy, a top and a reaction energy count from the surface and the molecule apart, and are negative where they lie lower. A reaction's top is its highest saddle, or what stands in for one, and its products may lie higher still. Its barrier is that top above the whole molecule's bound state, as it's given. No barrier was searched between that state and the gas or a path's start, so the desorption barrier is taken as the binding's size. A reaction's values are those of the site where its path was followed, and its product may lie lower at another. A table of the fastest reaction's rates takes each method's own fastest at each temperature. But on a layer each reaction's way in from the gas was followed too, and gives the top where it's the harder step. A layer's loss counts from the intact layer, with any co-reactant apart. It's that of one of the better-held molecules, so a weaker one may go sooner, and the last ones later. A method that has no value for it is given r²SCAN+rVV10's in the fates. Those and the uptakes are a freshly dosed layer's, before any co-reactant. A star marks what is bound to the surface, and ·H a molecule or ligand that has taken up a hydrogen.", "rates": {"about": "Rates are by transition-state theory, from each named method's energies on r²SCAN+rVV10's structures, with a value for each temperature. The spread is the range of the methods' logarithms. rev-vdW-DF2 and optB88-vdW are close kin, so their agreement shows little. Gases are ideal, with their translation, rigid rotation, symmetry number and spin. Calculated vibrations are r²SCAN+rVV10's harmonic ones, of the whole molecule and of the surface's light atoms that it engages. A small imaginary one counts as real, and any under 50 cm⁻¹ is raised to that. Estimated vibrations come from a rule of ours, which turns a gas's rigid motions into soft vibrations and is fitted to calculated ones, so their prefactors are only typical ones. On 919 calculated states, most of them outside that fit, it misses the free energy's thermal part by 12% on average (about 13-fold in a rate at 280 °C), and by far more with bulky ligands, so it's shifted to match a like calculated state where there is one. For a bulky precursor that is bonded or reacting on an insulator's layer, that shift instead comes from fits of ours to how tightly its structure is held, made on about 4,000 calculated states. With each face left out in turn, they miss those states' thermal part by 5% on average (about threefold in a rate at 250 °C). They're less sure in the most crowded states, and at a top that is no saddle. Every site is taken to cover 0.2 nm², to match the calculated one, to ignore its neighbours and to trap each molecule that strikes it while it's empty. Desorption follows from that by detailed balance. “At once” marks a constant over kT/h, about 10¹³ s⁻¹, where this theory fails and no spread is given. A reaction's rate is how fast an unreacted site is converted for good, if that were its only reaction. A product can fall back until its by-product leaves, or until a further step uses it up, which is assumed to take a second. Only the time that a site spends unreacted is counted, so a rate can exceed that step's. A layer's group that leaves as a molecule counts as lost only once it's in the gas. An H atom that splits off an arriving molecule on a metal is assumed not to return. The rate includes the wait for a molecule, so it can't exceed the collisions, and methods that all reach that limit may still differ on the barrier. Tunnelling, other conformers and a weakly bound molecule's free gliding are left out, so the spread isn't the whole error. These are single steps on an ideal face, and not rates of growth.", "celsius": [150, 250, 350], "pressures_Pa": {"precursor": 10, "inhibitor": 100, "co-reactant": 100}}, "surfaces": {"H-covered Ru": {"is": "Ru(0001), with a full layer of H in fcc hollows", "work_function_eV": {"r²SCAN+rVV10": 5.07}}, "SiOCH": {"is": "methylated amorphous SiO₂ (a model of SiOCH), with 2.8 Si–CH₃ and 1.4 OH per nm²", "note": "This is one patch of 1.5 nm² of one glass, whose sites differ from each other and from other patches'. It has strained small rings, and hollows about 5 Å deep. Its methyls are all on top, where a real low-k film also has them inside, and often pores.", "slab's_band_edges_from_the_vacuum_eV": {"r²SCAN+rVV10": {"highest_filled": -7.73, "lowest_empty": -1.43}, "HSE06-D3(BJ)": {"highest_filled": -8.57, "lowest_empty": -1.24}}}}, "precursor_on_the_clean_surfaces": {"H-covered Ru": {"cell": "1.01 nm², 80 atoms before the gas, 3×3 k-points and 510 eV", "doubts": ["A ligand's leaving with one of the face's H wasn't among the sorts that were searched, and its top might be lower."], "whole_molecule": {"held_by": "no bond or hydrogen bond, going by distances", "shortest_distances_Å": {"its H to the face's Ru": 2.82}, "bader_charge_of_the_bound_molecule_e": 0.06, "binding_energy_eV": {"r²SCAN+rVV10": -0.95, "rev-vdW-DF2": -0.84, "optB88-vdW": -1.09, "spread": "0.25 eV (26%)"}, "vibrations": "calculated", "desorption": {"log10_prefactor_per_second_at_250_C": 16.9, "log10_rate_constant_per_second": {"r²SCAN+rVV10": [6.6, 8.6, 9.9], "rev-vdW-DF2": [8.0, 9.7, 10.8], "optB88-vdW": [4.9, 7.2, 8.8], "spread": [3.1, 2.5, 2.0]}}}, "fastest_reaction_by_r²SCAN+rVV10_at_250_C": {"equation": "Ru(EtCp)₂ → C₁₄H₁₇Ru* + H*, by C–H scission", "doubts": ["Some of these results are doubtful; see the notes after them."], "sort": "scission of one of its C–H bonds", "lengths_at_its_top_Å": {"C–H, parting": 1.84}, "bader_charge_of_the_gas's_atoms_at_its_end_e": -0.24, "barrier_eV": {"r²SCAN+rVV10": 1.69, "rev-vdW-DF2": 1.72, "optB88-vdW": 1.84, "spread": "0.15 eV (9%)"}, "top_eV": {"r²SCAN+rVV10": 0.74, "rev-vdW-DF2": 0.88, "optB88-vdW": 0.74, "spread": "0.14 eV (19%)"}, "reaction_energy_eV": {"r²SCAN+rVV10": 0.66, "rev-vdW-DF2": 0.82, "optB88-vdW": 0.69, "spread": "0.16 eV (24%)"}, "vibrations": "calculated", "log10_prefactor_per_second_at_250_C": 12.1, "notes_on_the_results": {"doubts": ["By r²SCAN+rVV10 at 250 °C its H could return within a second, so its rate holds only if that H is carried off."]}}, "log10_rate_of_the_fastest_reaction_per_site_per_second": {"r²SCAN+rVV10": [-9.1, -7.6, -6.5], "rev-vdW-DF2": [-10.9, -9.0, -7.7], "optB88-vdW": [-9.3, -7.7, -6.7], "spread": [1.8, 1.4, 1.2]}, "other_reactions": [{"equation": "Ru(EtCp)₂ → Ru(EtCp)* + EtCp*", "doubts": ["Some of these results are doubtful; see the notes after them."], "r²SCAN+rVV10": {"reaction_energy_eV": -0.07}, "notes_on_the_results": {"doubts": ["At 250 °C its product mostly falls back.", "Its saddle is very loose, or another motion's.", "On its path the molecule comes near its periodic image, so the values include that contact."]}}]}, "SiOCH": {"cell": "1.45 nm², 109 atoms before the gas, 1×1 k-points and 540 eV", "whole_molecule": {"held_by": "no bond or hydrogen bond, going by distances", "shortest_distances_Å": {"its C to the face's H": 2.1}, "bader_charge_of_the_bound_molecule_e": 0.03, "binding_energy_eV": {"r²SCAN+rVV10": -0.84, "rev-vdW-DF2": -0.77, "optB88-vdW": -1.1, "HSE06-D3(BJ)": -0.97, "ωB97M-V": -0.9, "spread": "0.33 eV (39%)"}, "vibrations": "calculated", "desorption": {"log10_prefactor_per_second_at_250_C": 17.3, "log10_rate_constant_per_second": {"r²SCAN+rVV10": [8.6, 10.3, 11.4], "rev-vdW-DF2": [9.3, 10.9, 11.9], "optB88-vdW": [5.5, 7.8, 9.3], "HSE06-D3(BJ)": [7.0, 9.0, 10.3], "ωB97M-V": [7.8, 9.6, 10.8], "spread": [3.8, 3.1, 2.6]}}}, "fastest_reaction_by_r²SCAN+rVV10_at_250_C": {"equation": "O–H* + Ru(EtCp)₂ → O–Ru(EtCp)* + EtCpH", "doubts": ["Some of these results are doubtful; see the notes after them."], "sort": "exchange of its EtCp with the face's O–H", "lengths_at_its_top_Å": {"O–H, parting": 1.24, "H–C, forming": 1.35, "Ru–O, forming": 2.17}, "barrier_eV": {"r²SCAN+rVV10": 2.02, "rev-vdW-DF2": 1.98, "optB88-vdW": 1.91, "HSE06-D3(BJ)": 2.21, "ωB97M-V": 2.35, "spread": "0.44 eV (22%)"}, "top_eV": {"r²SCAN+rVV10": 1.18, "rev-vdW-DF2": 1.2, "optB88-vdW": 0.81, "HSE06-D3(BJ)": 1.24, "ωB97M-V": 1.44, "spread": "0.63 eV (53%)"}, "reaction_energy_with_the_by_product_in_the_gas_eV": {"r²SCAN+rVV10": 1.98, "rev-vdW-DF2": 1.89, "optB88-vdW": 1.57, "HSE06-D3(BJ)": 1.96, "ωB97M-V": 2.02, "spread": "0.45 eV (23%)"}, "desorption_barrier_of_the_by_product_eV": {"r²SCAN+rVV10": 1.73, "rev-vdW-DF2": 1.62, "optB88-vdW": 1.71, "HSE06-D3(BJ)": 1.57, "ωB97M-V": 1.57, "spread": "0.16 eV (9%)"}, "vibrations": "calculated", "log10_prefactor_per_second_at_250_C": 12.2, "notes_on_the_results": {"doubts": ["A stretch of its way has no located saddle, and a higher one may lie there."]}}, "log10_rate_of_the_fastest_reaction_per_site_per_second": {"r²SCAN+rVV10": [-18.6, -14.5, -11.5], "rev-vdW-DF2": [-17.8, -13.6, -10.9], "optB88-vdW": [-13.9, -10.6, -8.3], "HSE06-D3(BJ)": [-18.7, -14.3, -11.4], "ωB97M-V": [-19.5, -15.1, -12.5], "spread": [5.6, 4.5, 4.2]}}}, "inhibitor_on_the_clean_surfaces": {"H-covered Ru": {"cell": "1.01 nm², 80 atoms before the gas, 3×3 k-points and 510 eV", "doubts": ["A ligand's leaving with one of the face's H wasn't among the sorts that were searched, and its top might be lower."], "whole_molecule": {"held_by": "no bond or hydrogen bond, going by distances", "shortest_distances_Å": {"its H to the face's Ru": 2.95}, "bader_charge_of_the_bound_molecule_e": 0.04, "binding_energy_eV": {"r²SCAN+rVV10": -0.71, "rev-vdW-DF2": -0.61, "optB88-vdW": -0.77, "spread": "0.16 eV (23%)"}, "vibrations": "calculated", "desorption": {"log10_prefactor_per_second_at_250_C": 16.9, "log10_rate_constant_per_second": {"r²SCAN+rVV10": [9.6, 11.0, 11.9], "rev-vdW-DF2": [10.8, 11.9, 12.7], "optB88-vdW": [8.8, 10.4, 11.4], "spread": [2.0, 1.5, 1.3]}}}, "fastest_reaction_by_r²SCAN+rVV10_at_250_C": {"equation": "SiMe₃(NMe₂) → C₅H₁₄NSi* + H*, by C–H scission", "doubts": ["Some of these results are doubtful; see the notes after them."], "sort": "scission of one of its C–H bonds", "lengths_at_its_top_Å": {"C–H, parting": 2.31}, "bader_charge_of_the_gas's_atoms_at_its_end_e": 0.4, "barrier_eV": {"r²SCAN+rVV10": 1.38, "rev-vdW-DF2": 1.33, "optB88-vdW": 1.41, "spread": "0.08 eV (6%)"}, "top_eV": {"r²SCAN+rVV10": 0.67, "rev-vdW-DF2": 0.72, "optB88-vdW": 0.64, "spread": "0.08 eV (12%)"}, "reaction_energy_eV": {"r²SCAN+rVV10": 0.39, "rev-vdW-DF2": 0.46, "optB88-vdW": 0.39, "spread": "0.07 eV (18%)"}, "vibrations": "calculated", "log10_prefactor_per_second_at_250_C": 12.1, "notes_on_the_results": {"doubts": ["By r²SCAN+rVV10 at 250 °C its H could return within a second, so its rate holds only if that H is carried off.", "Its saddle is very loose, or another motion's."]}}, "log10_rate_of_the_fastest_reaction_per_site_per_second": {"r²SCAN+rVV10": [-7.5, -6.1, -5.0], "rev-vdW-DF2": [-8.1, -6.5, -5.4], "optB88-vdW": [-7.1, -5.7, -4.8], "spread": [1.0, 0.8, 0.6]}, "other_reactions": [{"equation": "SiMe₃(NMe₂) → SiMe₃* + NMe₂*", "r²SCAN+rVV10": {"reaction_energy_eV": 0.7}, "notes_on_the_results": {"doubts": ["At 250 °C its product mostly falls back."]}}]}, "SiOCH": {"cell": "1.45 nm², 109 atoms before the gas, 1×1 k-points and 540 eV", "whole_molecule": {"held_by": "1 hydrogen bond between its N and the face's H", "shortest_distances_Å": {"its N to the face's H": 1.68}, "bader_charge_of_the_bound_molecule_e": 0.08, "binding_energy_eV": {"r²SCAN+rVV10": -0.84, "rev-vdW-DF2": -0.79, "optB88-vdW": -0.98, "HSE06-D3(BJ)": -0.88, "ωB97M-V": -0.82, "spread": "0.19 eV (23%)"}, "vibrations": "calculated", "desorption": {"log10_prefactor_per_second_at_250_C": 18.2, "log10_rate_constant_per_second": {"r²SCAN+rVV10": [9.3, 11.0, 12.2], "rev-vdW-DF2": [9.9, 11.5, 12.6], "optB88-vdW": [7.6, 9.7, 11.0], "HSE06-D3(BJ)": [8.8, 10.6, 11.8], "ωB97M-V": [9.5, 11.2, 12.3], "spread": [2.3, 1.8, 1.6]}}}, "fastest_reaction_by_r²SCAN+rVV10_at_250_C": {"equation": "O–H* + SiMe₃(NMe₂) → O–SiMe₃* + HNMe₂", "sort": "exchange of its NMe₂ with the face's O–H", "lengths_at_its_top_Å": {"O–H, parting": 1.65, "H–N, forming": 1.05, "Si–O, forming": 2.31}, "barrier_eV": {"r²SCAN+rVV10": 0.56, "rev-vdW-DF2": 0.52, "optB88-vdW": 0.49, "HSE06-D3(BJ)": 0.58, "ωB97M-V": 0.5, "spread": "0.09 eV (16%)"}, "top_eV": {"r²SCAN+rVV10": -0.28, "rev-vdW-DF2": -0.27, "optB88-vdW": -0.49, "HSE06-D3(BJ)": -0.3, "ωB97M-V": -0.32, "spread": "0.22 eV (79%)"}, "reaction_energy_with_the_by_product_in_the_gas_eV": {"r²SCAN+rVV10": -1.0, "rev-vdW-DF2": -0.93, "optB88-vdW": -1.06, "HSE06-D3(BJ)": -1.07, "ωB97M-V": -1.02, "spread": "0.14 eV (14%)"}, "desorption_barrier_of_the_by_product_eV": {"r²SCAN+rVV10": 0.41, "rev-vdW-DF2": 0.4, "optB88-vdW": 0.57, "HSE06-D3(BJ)": 0.46, "ωB97M-V": 0.45, "spread": "0.17 eV (41%)"}, "vibrations": "calculated", "log10_prefactor_per_second_at_250_C": 11.9}, "log10_rate_of_the_fastest_reaction_per_site_per_second": {"r²SCAN+rVV10": [0.6, 0.3, 0.0], "rev-vdW-DF2": [0.5, 0.2, 0.0], "optB88-vdW": [3.0, 2.2, 1.7], "HSE06-D3(BJ)": [0.8, 0.4, 0.2], "ωB97M-V": [1.1, 0.6, 0.4], "spread": [2.5, 2.0, 1.7]}}}, "inhibitor_layers": {"H-covered Ru": {"no_layer": "No layer was built, since by r²SCAN+rVV10 the whole molecule leaves within a second even at 100 °C, and no reaction that was found would leave a lasting product within an hour at 1 kPa and up to 400 °C."}, "SiOCH": {"form": "a layer of SiC₃H₉ from SiMe₃(NMe₂), held by Si–O bonds, in place of some of the face's H (SiMe₃(NMe₂) + H* → SiC₃H₉* + C₂H₇N)", "doubts": ["Some of these results are doubtful; see the notes after them."], "molecules_in_the_cell": 1, "molecules_per_nm2": 0.7, "height_Å": 3.1, "bonds_to_the_face": {"Si–O": {"for_each_molecule": 1.0, "mean_Å": 1.65}}, "share_of_the_face_hidden_from_above": 0.2, "widest_opening_from_above_Å": 10.4, "face's_protons_left_in_the_cell": {"O–H": 1}, "energy_of_adding_the_first_eV": {"r²SCAN+rVV10": -1.0, "rev-vdW-DF2": -0.94, "optB88-vdW": -1.09, "HSE06-D3(BJ)": -1.1, "ωB97M-V": -1.03, "spread": "0.16 eV (16%)"}, "loss_by_H₂": {"equation": "C₃H₉Si* + H₂ → C₃H₁₀Si + H*", "top_eV": {"r²SCAN+rVV10": 2.55, "rev-vdW-DF2": 2.48, "optB88-vdW": 2.53, "HSE06-D3(BJ)": 2.57, "ωB97M-V": 2.67, "spread": "0.19 eV (7%)"}, "reaction_energy_with_the_by_product_in_the_gas_eV": {"r²SCAN+rVV10": 1.37, "rev-vdW-DF2": 1.31, "optB88-vdW": 1.5, "HSE06-D3(BJ)": 1.38, "ωB97M-V": 1.38, "spread": "0.19 eV (14%)"}, "vibrations": "calculated", "log10_rate_per_molecule_per_second": {"r²SCAN+rVV10": [-27.3, -21.4, -17.4], "rev-vdW-DF2": [-26.5, -20.7, -16.8], "optB88-vdW": [-27.1, -21.2, -17.2], "HSE06-D3(BJ)": [-27.5, -21.5, -17.5], "ωB97M-V": [-28.8, -22.6, -18.4], "spread": [2.3, 1.9, 1.6]}}, "notes_on_the_results": {"doubts": ["The layer that we call full hides 20% of the face, not counting the face's own groups, and has an opening 10.4 Å wide. One more molecule can be added, and only our criterion on its energy stops the layer there."]}}}, "precursor_on_a_full_layer": {"SiOCH": {"cell": "1.45 nm², with 121 atoms in the slab and its layer, 1×1 k-points and a cutoff of 540 eV", "whole_molecule": {"held_by": "no bond or hydrogen bond, going by distances", "shortest_distances_Å": {"its C to the face's H": 2.61}, "height_of_its_Ru_above_the_undisturbed_layer's_highest_heavy_atom_Å": 0.3, "bader_charge_of_the_bound_molecule_e": 0.01, "binding_energy_eV": {"r²SCAN+rVV10": -0.72, "rev-vdW-DF2": -0.67, "optB88-vdW": -0.98, "HSE06-D3(BJ)": -0.82, "ωB97M-V": -0.82, "spread": "0.31 eV (43%)"}, "vibrations": "estimated", "desorption": {"log10_prefactor_per_second_at_250_C": 18.2, "log10_rate_constant_per_second": {"r²SCAN+rVV10": [10.9, 12.4, "at once"], "rev-vdW-DF2": [11.6, 12.9, "at once"], "optB88-vdW": [7.9, 9.9, 11.2], "HSE06-D3(BJ)": [9.7, 11.4, 12.5], "ωB97M-V": [9.7, 11.4, 12.5], "spread": [3.7, 3.0, null]}}}, "fastest_reaction_by_r²SCAN+rVV10_at_250_C": {"equation": "O–H* + Ru(EtCp)₂ → O–Ru(EtCp)* + EtCpH", "sort": "exchange of its EtCp with the face's O–H", "lengths_at_its_top_Å": {"O–H, parting": 1.26, "H–C, forming": 1.35, "Ru–O, forming": 2.14}, "barrier_eV": {"r²SCAN+rVV10": 2.51, "rev-vdW-DF2": 2.48, "optB88-vdW": 2.36, "HSE06-D3(BJ)": 2.73, "ωB97M-V": 2.84, "spread": "0.48 eV (19%)"}, "top_eV": {"r²SCAN+rVV10": 1.79, "rev-vdW-DF2": 1.81, "optB88-vdW": 1.38, "HSE06-D3(BJ)": 1.9, "ωB97M-V": 2.01, "spread": "0.63 eV (35%)"}, "reaction_energy_with_the_by_product_in_the_gas_eV": {"r²SCAN+rVV10": 2.46, "rev-vdW-DF2": 2.47, "optB88-vdW": 2.09, "HSE06-D3(BJ)": 2.47, "ωB97M-V": 2.47, "spread": "0.38 eV (15%)"}, "desorption_barrier_of_the_by_product_eV": {"r²SCAN+rVV10": 1.43, "rev-vdW-DF2": 1.43, "optB88-vdW": 1.5, "HSE06-D3(BJ)": 1.28, "ωB97M-V": 1.28, "spread": "0.22 eV (15%)"}, "vibrations": "estimated", "log10_prefactor_per_second_at_250_C": 12.8}, "log10_rate_of_the_fastest_reaction_per_site_per_second": {"r²SCAN+rVV10": [-24.7, -19.2, -15.8], "rev-vdW-DF2": [-24.7, -19.3, -16.0], "optB88-vdW": [-20.2, -15.6, -12.7], "HSE06-D3(BJ)": [-24.8, -19.7, -16.6], "ωB97M-V": [-25.2, -20.5, -17.4], "spread": [5.0, 4.9, 4.7]}}}, "precursor_on_a_layer_with_one_molecule_missing": {"SiOCH": "The cell holds one molecule, so this is the clean surface."}, "comparison": {"about": "These are calculated steps on ideal slabs, and no forecast of whether or where a film grows, even where the methods agree. A rule that we built on such steps called 22 of 50 published cases of selective deposition rightly (44%), where always saying “no selectivity” gets 25. What follows comes from the same states as the rates above. The precursor's uptake is how often an empty site gains it for at least a second. Where the bound molecule stays that long, every collision is assumed to count, less any that a calculated saddle before that state turns back. Otherwise it's the collisions times the chance of its likeliest reaction that leaves its central atom there. It has a range where a product can fall back or carry that atom off, or where the whole molecule, if it ignored its neighbours, would fill most sites but leaves within a second, as the further step that uses that state up takes a second or no time. Where r²SCAN+rVV10 has a by-product leave within that second, its calculated exit is the further step, and gives no range. By our own criterion the inhibitor stays where a lone molecule takes the layer's form within 100 s at 100 Pa, and then can't return to the gas within a second. A form that loses an H to a metal, or an acidic one to a bare metallic nitride's N or a metal's adsorbed O (whose hop to the metal is assumed), stays instead unless it's over 0.2 eV uphill in free energy, with that H adsorbed or gone as H₂ at 0.1 Pa, and always where we lack the H's energy. The layer is then taken to be complete, unless heat removes one of its molecules, or takes one over the top of a scission on a metal (other than a β hydrogen's), within a second, which may only thin it, and the precursor then has no rate. Nor has it where a form that wouldn't last crosses such a top, or loses one of two fragments other than H, sooner than it returns to the gas. Otherwise, where no form stays the surface is taken to be clean, though a few molecules may still break there, and where only another form does, whose layer wasn't calculated, the precursor has no rate. A layer is full by our own cut-off on what a further molecule gains, and a missing molecule's site is as it was before the inhibitor came. Further bonds, cross-links and reactions of a molecule's leftover ligands are left out, and only a few sorts of loss were searched. A form that has given off a by-product is assumed not to return, though on a hydroxylated oxide it might, by taking a neighbouring OH's proton.", "the_inhibitor's_fate": {"H-covered Ru": {"r²SCAN+rVV10": ["doesn't stay", "doesn't stay", "doesn't stay"], "rev-vdW-DF2": ["doesn't stay", "doesn't stay", "doesn't stay"], "optB88-vdW": ["doesn't stay", "doesn't stay", "doesn't stay"]}, "SiOCH": {"note": "These leave out its decomposition, which has no calculated rate.", "r²SCAN+rVV10": ["stays", "stays", "stays"], "rev-vdW-DF2": ["stays", "stays", "stays"], "optB88-vdW": ["stays", "stays", "stays"], "HSE06-D3(BJ)": ["stays", "stays", "stays"], "ωB97M-V": ["stays", "stays", "stays"]}}, "log10_of_the_precursor's_uptake_on_H-covered Ru_over_that_on_SiOCH": {"without the inhibitor": {"r²SCAN+rVV10": ["5.6 to 9.5", 6.9, 5.0], "rev-vdW-DF2": ["4.0 to 7.0", 4.6, 3.2], "optB88-vdW": ["0.9 to 4.6", 2.8, 1.6], "spread": [4.9, 4.1, 3.4]}}, "at_250_C": {"the inhibitor": "By r²SCAN+rVV10, on H-covered Ru the inhibitor doesn't stay, and on SiOCH it stays. On SiOCH one more molecule would still lower the free energy, by about 0.4 eV, so a real layer may be denser, and may block better. On SiOCH the layer that we call full hides only 20% of the face, not counting any groups of the face's own. On SiOCH no rate is given for the layer's loss by heat.", "without the inhibitor": "By r²SCAN+rVV10, on H-covered Ru the precursor is taken up by reacting (Ru(EtCp)₂ → C₁₄H₁₇Ru* + H*, by C–H scission), at about 10^-8 s⁻¹. On H-covered Ru that holds only if the H that it loses doesn't return, which is unlikely unless it reacts further, as the step is uphill in free energy even with that H gone as H₂. On H-covered Ru every H is taken to stay, but some may leave as H₂ at this temperature, and the uptake at the freed atoms, which is left out, could be far faster and so overturn any lead of the other face's. On SiOCH the precursor is taken up by reacting (O–H* + Ru(EtCp)₂ → O–Ru(EtCp)* + EtCpH), at under 10^-10 s⁻¹. On SiOCH part of that reaction's way has no calculated top, so the rate may be too high. Its calculated uptake is at least tenfold faster on H-covered Ru by all 3 methods. It's under 10^-4 s⁻¹ on both by all 3 methods."}}, "run_times": {"about": "Measured hours of all the calculations that this pair draws on, most of which other records share. A card is a GPU.", "programs": ["dft", "dft", "PET-MAD-S 1.6.0", "simple-dftd3 1.7"], "r²SCAN+rVV10": {"core_hours": 1080.03, "card_hours": 0.04}, "rev-vdW-DF2": {"core_hours": 38.82}, "optB88-vdW": {"core_hours": 45.99}, "HSE06-D3(BJ)": {"core_hours": 0.42, "card_hours": 0.15}, "ωB97M-V": {"core_hours": 1.03, "card_hours": 0.32}, "searches, and other runs": {"core_hours": 321.34, "card_hours": 0.11}}}